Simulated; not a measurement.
{"formula": "NaPuSnCl6", "space_group": "P-31c", "property": "relaxed structure and formation energy", "method": {"name": "r²SCAN+U (U = 1 eV on Pu)", "program": "dft", "known_error": "On 18 oxides and halides of Np and Pu in our tests, each left out of the fit of its elements' energies, it missed measured formation enthalpies by 0.04 eV per atom on average, but, partly against estimated enthalpies, it put some halides 0.05 to 0.27 too low."}, "notes": ["A learned potential took the relaxation's first steps, and DFT finished it. No distortion of lower symmetry was looked for, except any that an order of spins or orbitals brings, so the crystal may be unstable against one.", "The values with spin–orbit coupling rest on a further run, with no atom moved and the spins started along c. All the others leave it out.", "The hull is built from a list of measured and predicted phases of these elements, in the same method. Most of those were relaxed by a learned potential and then loosely by DFT, which in a few left the potential's cell as it was.", "The energies of the metals with a U, and of O₂, F₂ and Cl₂, each have a shift that is fitted to measured formation enthalpies.", "The density takes Pu's mass number as 244.", "Through its 6 Cl, Na shares edges with 3 Pu, and corners with 6 Sn. Through its 6 Cl, Pu shares edges with 3 Na, and corners with 6 Sn. Through its 6 Cl, Sn shares corners with 6 Na and 6 Pu.", "The formation energy is relative to bcc Na, Pu's fitted energy, grey Sn and Cl₂'s fitted energy.", "Our list of phases has no other structure of this formula, so none was compared.", "The moments on plutonium are the spins alone, without the orbital moment, which opposes the spin and is usually as large or larger. The real moments on plutonium, and their order, may be quite different, or they may vanish. With five 5f electrons plutonium's real moment is about 1 μB at most, and with six it is zero, so a larger spin here doesn't mean a larger real moment.", "Plutonium has no stable isotope, so this crystal is radioactive.", "The formation energy isn't corrected for spin–orbit coupling.", "In our tests on NpO₂ and PuO₂, the gap in r²SCAN+U was 0.9 to 1.4 eV too narrow (against the measured gaps in McCleskey et al., J. Appl. Phys. 113, 013515, 2013).", "With spin–orbit coupling a gap in r²SCAN+U is usually too narrow, so it needn't be nearer the real one than the gap without.", "r²SCAN+U can choose the wrong magnetic order, or give one to a crystal that really has none."], "caution": "Some of these results are doubtful; see the notes after them.", "structure": {"cell": {"a": 7.025, "c": 12.272}, "sites": [["Na", "2c", "1/3", "2/3", 0.25], ["Pu", "2d", "2/3", "1/3", 0.25], ["Sn", "2b", 0, 0, 0], ["Cl", "12i", 0.0054, 0.3439, 0.6271]], "relaxed_in": "r²SCAN+U (U = 1 eV on Pu)", "before_relaxation": {"source": "a calculated one from the Alexandria database", "space_group": "P-31c", "cell": {"a": 7.095, "c": 12.332}, "sites": [["Na", "2c", "1/3", "2/3", 0.25], ["Pu", "2d", "2/3", "1/3", 0.25], ["Sn", "2b", 0, 0, 0], ["Cl", "12i", 0.0115, 0.3454, 0.6283]]}}, "values": {"formation_energy_eV_per_atom": -1.894, "energy_above_hull_meV_per_atom": 44, "band_gap_eV": 1.96, "gap_is_direct": true, "least_direct_gap_eV": 1.96, "density_g_per_cm3": 3.79, "volume_Å3_per_atom": 29.13, "magnetic_order": "ferromagnetic", "kind_of_order_is_decided_in_this_method": false, "net_moment_μB_per_formula_unit": 5.0, "band_gap_with_spin_orbit_eV": 1.81, "dimensions_of_bonding": 3, "is_polar": false, "nearest_neighbours_Å": {"Pu–Cl": 2.74, "Na–Cl": 2.79, "Sn–Cl": 2.86}, "neighbours": {"Na": "6 Cl at 2.79 Å [NaCl₆ octahedron, angles 85 to 93°]", "Pu": "6 Cl at 2.74 Å [PuCl₆ octahedron, angles 86 to 93°]", "Sn": "6 Cl at 2.86 Å [SnCl₆ octahedron, angles 87 to 93°]", "Cl": "1 Pu at 2.74 Å, 1 Na at 2.79 Å and 1 Sn at 2.86 Å"}, "lowest_mixture_of_other_formulas": [{"formula": "PuCl3", "space_group": "P6_3/m", "share_of_atoms": 0.444, "formation_energy_eV_per_atom": -2.461, "structure_is_from": "the Materials Project"}, {"formula": "NaSn2Cl5", "space_group": "Pnnm", "share_of_atoms": 0.444, "formation_energy_eV_per_atom": -1.378, "structure_is_from": "the Materials Project"}, {"formula": "NaCl", "space_group": "Fm-3m", "share_of_atoms": 0.111, "formation_energy_eV_per_atom": -2.086, "structure_is_from": "the Materials Project"}], "energy_above_that_mixture_meV_per_atom": 44}, "notes_on_the_results": {"notes": ["The magnetic order is undecided, since the lowest states are too close to rank with confidence. The spins lie 7.0 Å or more apart and hardly couple, so they would be paramagnetic at all but the lowest temperatures.", "The gap depends on the order: in r²SCAN+U and on the same k-points, another state, with opposed spins and no net moment, has a gap that is 0.06 eV wider.", "An order of the f orbitals strains the crystal by up to 0.5% and shifts atoms by up to 0.01 Å, which is averaged out in the structure that is given. Before that averaging, Pu has 6 Cl (4 at 2.73 and 2 at 2.75 Å).", "Occupations of the f shells' natural orbitals, out of 1 for each spin, with U = 1 eV on Pu: Pu, majority 1.00, 0.99 × 4, 0.07, 0.06 and minority 0.04 × 2, 0.03, 0.02, 0.01 × 2, 0.00. These 5f orbitals are found without spin–orbit coupling, which would mix them, so the real states are combinations of them.", "The electrons with a U may settle in several states, and this is the lowest that a search found in this cell. The orbitals with a U have less symmetry than the starting structure, and the atoms were free to follow.", "The band gap is direct, at M. Both edges of the gap belong to the majority spin. The valence bands are as high at a point near k = (0.21, 0.21, 0.08), to within 0.01 eV. Here k is in the reciprocal axes of the conventional cell."]}, "run_times": {"relaxation_and_ground_state": ["The learned potential PET-OMat, first guess at the structure, which DFT may not use (18 atoms): 8 s on 4 vCPUs (Intel Xeon).", "r²SCAN+U single point, 14 runs (18 atoms, spin-polarised): from 49 s (12 k-points, light settings) to 5.9 min (32 k-points) on 4 vCPUs (Intel Xeon), summing to 33 min.", "r²SCAN+U single point, 8 runs (36 atoms, spin-polarised, light settings): from 23 s (8 k-points) to 96 s (12 k-points) on 16 vCPUs (Intel Xeon), summing to 5.3 min.", "r²SCAN+U search for the lowest filling of the orbitals, 3 runs (18 atoms, spin-polarised, light settings): from 35 s (4 k-points) to 7.2 min (2×2×2 k-mesh) on 4 vCPUs (Intel Xeon), summing to 12 min.", "r²SCAN+U relaxation, 5 runs (18 atoms, spin-polarised): from 57 s (16 k-points, 2 steps) to 6.0 min (16 k-points, 11 steps) on 16 vCPUs (Intel Xeon), summing to 19 min.", "r²SCAN+U single point with band energies, 4 runs (18 atoms, spin-polarised): from 48 s (18 k-points, bands at 16 k-points) to 72 s (75 k-points, bands at 46 k-points) on 16 vCPUs (Intel Xeon), summing to 4.1 min.", "r²SCAN+U+SOC single point with band energies, 2 runs (18 atoms, 18 k-points): 6.2 min (bands at 16 k-points) and 38 min (with a search for the band edges over many further k-points) on 16 vCPUs (Intel Xeon).", "Together these used 22 vCPU-hours."]}}